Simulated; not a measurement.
{"formula": "CsAu", "space_group": "Cmcm", "property": "Bader charges", "method": {"name": "r²SCAN, with Bader's analysis of the density", "program": "our DFT code", "known_error": "In our tests on over 100 crystals, our DFT code's and VASP's mean charges of an element differed by 0.01 e in the median, and by about 0.3 e at most, in perchlorates, where our DFT code's match a calculation with all the electrons."}, "notes": ["A Bader charge is not an oxidation state: in a salt it's usually smaller, and in an alloy it also counts how the atoms share the space.", "Our own script averages the atoms' charges, and gives any maximum of the density on a bond between two like atoms of a non-metal or metalloid to those atoms.", "The values leave out spin–orbit coupling.", "The remaining notes are on the crystal's structure and ground state.", "In an intermetallic compound, boride, carbide or silicide of a transition metal, the gap in r²SCAN can be too wide as well as too narrow."], "structure": {"cell": {"a": 5.053, "b": 12.71, "c": 4.998}, "sites": [["Cs", "4c", 0, 0.1411, 0.25], ["Au", "4c", 0, 0.4392, 0.25]], "relaxed_in": "r²SCAN", "starting_structure": "a calculated one from the Alexandria database"}, "values": {"mean_charges_e": {"Cs": 0.74, "Au": -0.74}, "mean_basin_volumes_Å3": {"Cs": 40.0, "Au": 39.7}}, "ground_state": {"method": "r²SCAN", "program": "our DFT code", "energy_above_hull_meV_per_atom": 0, "magnetic_order": "none"}, "run_times": {"this_property": ["Our DFT code, r²SCAN single point with Bader charges (4 atoms, 256 k-points): 13 s on 4 vCPUs (Intel Xeon)."]}}